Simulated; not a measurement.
{"formula": "C4H8Cl2O2Sn", "space_group": "P2_1/c", "property": "refractive index and optical absorption", "method": {"name": "r²SCAN+rVV10 by independent particles, moved to HSE06's gap, without excitons, local fields, phonons or spin–orbit coupling", "program": "dft", "known_error": "In our tests on 54 crystals with direct gaps over 1.2 eV, it missed the refractive index measured below the gap by 3% on average, while Abbe numbers were about a quarter too high, and absorption near the edge was often only half the measured."}, "notes": ["Local fields would lower the index and the absorption most for light polarised perpendicular to its chains.", "The onsets share the error of HSE06's gap. In our tests on 19 crystals other than halides to which it gave over 6 eV, HSE06 missed the measured gap, mostly an edge of absorption, by 0.65 eV on average, and was usually too narrow.", "The remaining notes are on the crystal's structure and ground state.", "The gap in r²SCAN+rVV10 is typically 20 to 30% too narrow, by our tests."], "structure": {"cell": {"a": 6.723, "b": 9.917, "c": 12.293, "beta": 99.27}, "sites": [["Sn", "4e", 0.0716, 0.164, 0.2683], ["H", "4e", 0.0282, -0.0025, 0.0976], ["H", "4e", 0.0482, 0.6298, 0.0383], ["H", "4e", 0.1182, 0.1551, 0.0557], ["H", "4e", 0.2128, 0.7491, 0.117], ["H", "4e", 0.2426, 0.5731, 0.1456], ["H", "4e", 0.2886, 0.0409, 0.1354], ["H", "4e", 0.4682, 0.6594, 0.9977], ["H", "4e", 0.4545, 0.1742, 0.6331], ["C", "4e", 0.1349, 0.079, 0.1203], ["C", "4e", 0.1347, 0.6532, 0.1189], ["C", "4e", 0.2493, 0.599, 0.8599], ["C", "4e", 0.4199, 0.6884, 0.912], ["O", "4e", 0.0833, 0.6426, 0.8113], ["O", "4e", 0.2902, 0.0256, 0.3689], ["Cl", "4e", 0.3273, 0.1731, 0.8302], ["Cl", "4e", 0.3568, 0.6378, 0.407]], "relaxed_in": "r²SCAN+rVV10", "starting_structure": "a measured one from the Crystallography Open Database"}, "values": {"refractive_index_at_long_wavelengths": 1.67, "electronic_permittivity": 2.8, "refractive_index_at_589_nm": 1.69, "refractive_index_at_589_nm_by_polarisation": {"at 3° from c": 1.66, "nearly perpendicular to the bc plane": 1.69, "along b": 1.73}, "birefringence_at_long_wavelengths": 0.072, "birefringence_at_589_nm": 0.074, "abbe_number": 46, "onset_of_direct_absorption_at_1_per_μm_eV": 6.51, "onset_above_band_gap_eV": 0.17, "onset_of_direct_absorption_at_10_per_μm_eV": 6.69, "direct_absorption_at_589_nm_per_μm": 0, "efficiency_of_an_ideal_solar_cell_0.5_μm_thick_by_direct_absorption_percent": 0.0}, "ground_state": {"method": "r²SCAN+rVV10", "program": "dft", "energy_above_hull_meV_per_atom": 179, "magnetic_order": "none"}, "notes_on_the_results": {"notes": ["Every transition is moved up by 1.03 eV, which makes the least direct gap 6.35 eV, as in HSE06. That is also its band gap.", "The transition across r²SCAN+rVV10's least direct gap, at Γ, is weak: its Kane energy 2|p|²/m is 0.19 eV, as a mean over polarisations. The first transition at that point whose mean Kane energy is 1 eV or more lies 0.24 eV higher.", "Some polarisation reaches 1 per μm at 6.39 eV, and at 6.60 eV all of them do, a spread of 0.21 eV. The first polarisation lies at 48° from c and the last along b, 90° apart.", "Up to 13 eV, the mean ε₂, smoothed by 0.1 eV, has peaks of 3.0 at 7.9 eV, 3.4 at 8.8 eV and 3.6 at 12.3 eV.", "The remaining notes are on the crystal's structure and ground state.", "Its volume ends 7% smaller than in the measured structure from which it began. The calculation leaves out thermal and zero-point expansion."]}, "run_times": {"this_property": ["HSE06 single point with band energies (68 atoms, 12 k-points, bands at 6 k-points): 38 s on 32 vCPUs (AMD EPYC).", "r²SCAN+rVV10 single point with independent-particle optics (68 atoms, 24 k-points, 12-point k-mesh for the optics, 310 bands, k·p interpolation between the k-points): 59 s on 16 vCPUs (AMD EPYC).", "r²SCAN+rVV10 single point with independent-particle optics (68 atoms, 24 k-points, 1 k-point for the optics, 119 empty bands): 42 s on 16 vCPUs (AMD EPYC).", "Together these used 47 vCPU-minutes."]}}